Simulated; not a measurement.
{"formula": "BaFe2O(BO3)2", "space_group": "R32", "property": "infrared spectrum", "method": {"name": "r²SCAN+U (U = 2.5 eV on Fe), from the harmonic vibrations at Γ and the Born charges, with those charges from Berry phases, and with the electronic permittivity in HSE06", "program": "dft", "known_error": "In our tests of r²SCAN on 200 measured infrared and Raman lines of 41 crystals, half of the frequencies were within 1.6% and nine in ten within 7%, soft ones worst, but no intensity was compared with a measurement; none of those tests was on a magnet."}, "notes": ["In our tests HSE06's electronic permittivity was 5% below the measured one in MnO, and 7 to 25% below PBEsol+U's in four oxides.", "By symmetry, the optical modes are 5A1, seen in Raman spectra alone; 6A2, seen in infrared spectra alone; and 11E, seen in both Raman and infrared spectra.", "Only a few kinds of bond are examined in naming a mode's motion, so it may also stretch others.", "The magnetic order has less symmetry than the atoms, and the modes are averaged over its domains, so any splitting that it causes is left out.", "The lines are at their harmonic, transverse frequencies. Stability away from Γ wasn't calculated. Intensities are areas, averaged over directions and for a mole of the formula as it's written. A relative one has the largest as 100, and is null where symmetry forbids the line. Brackets give the direction of the field that is absorbed. Only the main shares of the kinetic energy are given.", "The remaining notes are on the crystal's structure and ground state.", "In our tests on oxides, the gap in r²SCAN with a U missed measured ones by 0.5 eV on average, and was about as often too wide as too narrow.", "r²SCAN+U can choose the wrong magnetic order, or give one to a crystal that really has none."], "caution": "Some of these results are doubtful; see the notes after them.", "values": {"infrared_active_lines": 17, "strongest_line_cm-1": 1227, "its_intensity_km_per_mol": 7477, "total_intensity_km_per_mol": 11394, "highest_polar_longitudinal_frequency_cm-1": 1369, "lines": [{"frequency_cm-1": 21, "symmetry": "E (⊥ c)", "relative_intensity": 0, "raman_active": true, "kinetic_energy": "O 71%, Fe 21%"}, {"frequency_cm-1": 105, "symmetry": "E (⊥ c)", "relative_intensity": 1, "raman_active": true, "kinetic_energy": "Ba 51%, O 24%, Fe 23%"}, {"frequency_cm-1": 105, "symmetry": "E (⊥ c)", "relative_intensity": 0, "raman_active": true, "kinetic_energy": "O 77%"}, {"frequency_cm-1": 107, "symmetry": "A2 (∥ c)", "relative_intensity": 1, "raman_active": false, "kinetic_energy": "O 60%, Ba 35%"}, {"frequency_cm-1": 148, "symmetry": "A1", "relative_intensity": null, "raman_active": true, "kinetic_energy": "O 90%"}, {"frequency_cm-1": 176, "symmetry": "A2 (∥ c)", "relative_intensity": 0, "raman_active": false, "kinetic_energy": "O 36%, Fe 35%, Ba 28%"}, {"frequency_cm-1": 194, "symmetry": "E (⊥ c)", "relative_intensity": 0, "raman_active": true, "kinetic_energy": "O 75%, Fe 20%", "motion": "turns BO₃ groups"}, {"frequency_cm-1": 222, "symmetry": "E (⊥ c)", "relative_intensity": 2, "raman_active": true, "kinetic_energy": "O 82%, Fe 16%"}, {"frequency_cm-1": 301, "symmetry": "A1", "relative_intensity": null, "raman_active": true, "kinetic_energy": "O 61%, Fe 31%"}, {"frequency_cm-1": 347, "symmetry": "A2 (∥ c)", "relative_intensity": 7, "raman_active": false, "kinetic_energy": "O 65%, Fe 23%"}, {"frequency_cm-1": 377, "symmetry": "E (⊥ c)", "relative_intensity": 18, "raman_active": true, "kinetic_energy": "O 62%, Fe 34%"}, {"frequency_cm-1": 384, "symmetry": "E (⊥ c)", "relative_intensity": 0, "raman_active": true, "kinetic_energy": "O 64%, Fe 32%"}, {"frequency_cm-1": 450, "symmetry": "A1", "relative_intensity": null, "raman_active": true, "kinetic_energy": "Fe 66%, O 23%"}, {"frequency_cm-1": 644, "symmetry": "E (⊥ c)", "relative_intensity": 0, "raman_active": true, "kinetic_energy": "O 81%", "motion": "bends BO₃ groups"}, {"frequency_cm-1": 648, "symmetry": "E (⊥ c)", "relative_intensity": 4, "raman_active": true, "kinetic_energy": "O 81%", "motion": "bends BO₃ groups"}, {"frequency_cm-1": 717, "symmetry": "A2 (∥ c)", "relative_intensity": 5, "raman_active": false, "kinetic_energy": "B 78%, O 21%", "motion": "bends BO₃ groups"}, {"frequency_cm-1": 734, "symmetry": "A1", "relative_intensity": null, "raman_active": true, "kinetic_energy": "B 72%, O 27%", "motion": "bends BO₃ groups"}, {"frequency_cm-1": 921, "symmetry": "A2 (∥ c)", "relative_intensity": 11, "raman_active": false, "kinetic_energy": "O 89%", "motion": "stretches Fe–O"}, {"frequency_cm-1": 1012, "symmetry": "A2 (∥ c)", "relative_intensity": 0, "raman_active": false, "kinetic_energy": "O 100%", "motion": "stretches B–O symmetrically"}, {"frequency_cm-1": 1016, "symmetry": "A1", "relative_intensity": null, "raman_active": true, "kinetic_energy": "O 99%", "motion": "stretches B–O symmetrically"}, {"frequency_cm-1": 1227, "symmetry": "E (⊥ c)", "relative_intensity": 100, "raman_active": true, "kinetic_energy": "B 73%, O 27%", "motion": "stretches B–O antisymmetrically"}, {"frequency_cm-1": 1234, "symmetry": "E (⊥ c)", "relative_intensity": 1, "raman_active": true, "kinetic_energy": "B 74%, O 26%", "motion": "stretches B–O antisymmetrically"}]}, "structure": {"cell": {"a": 5.148, "c": 25.485}, "sites": [["Ba", "3a", 0, 0, 0], ["Fe", "6c", 0, 0, 0.4303], ["B", "6c", 0, 0, 0.2658], ["O", "3b", 0, 0, 0.5], ["O", "18f", 0.0405, 0.4388, 0.9348]], "relaxed_in": "r²SCAN+U (U = 2.5 eV on Fe)", "starting_structure": "a calculated one from the Alexandria database"}, "ground_state": {"method": "r²SCAN+U", "program": "dft", "energy_above_hull_meV_per_atom": 61, "magnetic_order": "antiferromagnetic"}, "notes_on_the_results": {"notes": ["The Born charges, as means over directions and each element's atoms, are 2.79 for Ba, 2.92 for Fe, 2.42 for B and −1.93 for O. A line's dipole needn't follow from the mean Born charges, since their principal values run from 0.46 to 3.40 for B and from −3.29 to −0.79 for O.", "The lowest vibration at Γ, at 21 cm⁻¹, is too near zero to tell whether the crystal would distort.", "The remaining notes are on the crystal's structure and ground state.", "In its magnetic order, a distortion shifts atoms by up to 0.01 Å, which is averaged out in the structure that is given."]}, "run_times": {"this_property": ["r²SCAN+U finite-difference Γ-point phonons with their ground state (24 atoms, 24 k-points, spin-polarised): 11 min on 16 vCPUs (Intel Xeon).", "r²SCAN+U single point with Berry-phase polarisation, 37 runs (24 atoms, 75 k-points, spin-polarised): 9 to 72 s each on 16 vCPUs, summing to 28 min.", "HSE06 single point (24 atoms, 9 k-points, spin-polarised): 22 s on 16 vCPUs (AMD EPYC).", "HSE06 DFPT permittivity and Born charges with their ground state (24 atoms, 9 k-points, further k-points of its own for the field's response, spin-polarised): 3.5 min on 32 vCPUs (Intel Xeon).", "Together these used 12 vCPU-hours."]}}